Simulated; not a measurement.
{"formula": "Pd5CdP", "space_group": "P4/mmm", "property": "optical response and colour of a metal", "method": {"name": "r²SCAN", "program": "dft", "known_error": "In our tests on 21 metals, its reflectance near 633 nm missed the measured one by 4 percentage points in the median, but by 19 to 28 in copper, TiN and AuAl₂, and in an earlier test by 38 in VN."}, "notes": ["The spectrum is that of independent particles, without local fields or spin–orbit coupling. The free electrons' damping isn't calculated, but taken as 0.1 eV. The transitions between bands are smeared by 0.1 eV, and their lifetimes, which would smooth peaks and dips, are left out.", "A reflectance is a flat surface's at normal incidence, and the colour is that of its mirror reflection in daylight. They and ε are means over polarisations. The film is free-standing and has that mean ε, and the sunlight is AM1.5G. The sphere is far smaller than the wavelength, and a value for a range is a mean over photon energy.", "The lowest plasmon is taken as the first energy at which ε₁ rises through zero with an ε₂ under 2, or under 5 if that zero is sharp."], "structure": {"cell": {"a": 3.936, "c": 6.996}, "sites": [["Pd", "1a", 0, 0, 0], ["Pd", "4i", 0, 0.5, 0.3006], ["Cd", "1c", 0.5, 0.5, 0], ["P", "1b", 0, 0, 0.5]], "relaxed_in": "r²SCAN", "starting_structure": "a calculated one from the Materials Project"}, "values": {"unscreened_plasma_energy_of_free_electrons_eV": 4.58, "least_unscreened_plasma_energy_over_polarisations_eV": 4.46, "polarisation_of_plasmon_and_onset": "none, as they are those of the mean ε", "lowest_plasmon_eV": null, "interband_onset_eV": null, "reflectance_percent": {"450 nm": 58, "550 nm": 58, "633 nm": 60, "650 nm": 60}, "permittivity_at_633_nm": {"ε1": -4.8, "ε2": 22}, "interband_ε2": {"0.5 eV": 42, "0.75 eV": 43, "1 eV": 37, "1.25 eV": 28, "1.5 eV": 30, "2 eV": 21, "3 eV": 11, "5 eV": 4.2}, "plasmonic_quality_−ε1/ε2_at_633_nm": 0.22, "colour_CIELAB": {"L*": 81, "a*": -1, "b*": 1, "C*": 1}, "sunlight_absorbed_by_an_opaque_piece_percent": 39, "daylight_through_a_10_nm_film_percent": 22, "width_of_hyperbolic_range_eV": 0.0, "absorption_of_a_small_sphere_in_water_um2_per_um3": {"400 to 700 nm": 17, "700 to 1350 nm": 4.8}, "mean_interband_ε2_from_800_to_2500_nm": 35}, "ground_state": {"method": "r²SCAN", "program": "dft", "energy_above_hull_meV_per_atom": 0, "magnetic_order": "none"}, "notes_on_the_results": {"notes": ["The free electrons' plasma energy is 4.58 eV (4.5 across c and 4.8 along c). The mean ε₁ first rises through zero at 1.30 eV, but with an ε₂ of 29 that is too damped to count as a plasmon. The mean ε has no plasmon up to 24 eV.", "Up to 8 eV, the mean ε₂ of the transitions between bands has a local peak of 43 at 0.8 eV. It is already over 1 at 0.3 eV, the lowest energy that is looked at, so no onset is given.", "At 633 nm, depending on the polarisation, it reflects 61% across c and 57% along c, a contrast of 5 points by the unrounded values.", "Between 0.5 and 5 eV, a small sphere of it in water absorbs with its most prominent peak at 4.79 eV, where its cross-section for each volume is 95 μm² per μm³ and ε is −1.8 + 4.3i for the polarisation that absorbs most. The sphere's plasmon needs ε₁ near −3.5 and a small ε₂.", "From 5.17 eV to 5.97 eV, ε₁ is negative for one polarisation and positive for another, and that is the widest of several such stretches. But to count as hyperbolic it has to be larger in size than ε₂ in both, and no such range is 0.05 eV wide. Within that stretch it comes nearest at 5.26 eV, where ε is −0.47 + 4.8i across c and 0.39 + 3.7i along c."]}, "run_times": {"this_property": ["r²SCAN single point with independent-particle optics (7 atoms, 512 k-points, 59 empty bands): 9.0 min on 4 vCPUs (AMD EPYC)."]}}